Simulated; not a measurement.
{"formula": "Zr2PdGe2", "space_group": "P4/mbm", "property": "Bader charges", "method": {"name": "r²SCAN, with Bader's analysis of the density", "program": "our DFT code", "known_error": "In our tests on over 100 crystals, our DFT code's and VASP's mean charges of an element differed by 0.01 e in the median, and by about 0.3 e at most, in perchlorates, where our DFT code's match a calculation with all the electrons."}, "notes": ["A Bader charge is not an oxidation state: in a salt it's usually smaller, and in an alloy it also counts how the atoms share the space.", "Our own script averages the atoms' charges, and gives any maximum of the density on a bond between two like atoms of a non-metal or metalloid to those atoms.", "Electrons between the atoms, as in an electride, count as an atom's unless the density has a maximum there."], "structure": {"cell": {"a": 6.632, "c": 4.064}, "sites": [["Zr", "4g", 0.1732, 0.6732, 0], ["Pd", "2b", 0, 0, 0.5], ["Ge", "4h", 0.3677, 0.8677, 0.5]], "relaxed_in": "r²SCAN", "starting_structure": "a calculated one from the Alexandria database"}, "values": {"mean_charges_e": {"Zr": 1.47, "Pd": -0.93, "Ge": -1.01}, "mean_basin_volumes_Å3": {"Zr": 15.0, "Pd": 21.0, "Ge": 19.2}}, "ground_state": {"method": "r²SCAN", "program": "our DFT code", "energy_above_hull_meV_per_atom": 89, "magnetic_order": "none"}, "run_times": {"this_property": ["Our DFT code, r²SCAN single point with Bader charges (10 atoms, 504 k-points): 47 s on 4 vCPUs (Intel Xeon)."]}}